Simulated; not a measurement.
{"formula": "Zr3Ir2AuZn3", "space_group": "P-62m", "property": "Mössbauer parameters", "of": {"nucleus": "193Ir"}, "method": {"name": "r²SCAN", "program": "dft", "known_error": "These runs use's own PAW data, which differ from the ground state's."}, "notes": ["Spin–orbit coupling is left out, which can move the gradients at and beside Ir and Au. In our tests it moved some heavy elements' by next to nothing, and Bi's in Bi₂Se₃ by over half."], "values": {"sites": {"Ir": {"isomer_shift_mm_per_s": 1.71, "quadrupole_splitting_mm_per_s": 5.25, "Vzz_1e21_V_per_m2": 34.0, "asymmetry": 0, "Vzz_axis": "along c"}}}, "structure": {"cell": {"a": 7.338, "c": 3.336}, "sites": [["Zr", "3f", 0.4037, 0, 0], ["Ir", "2d", "1/3", "2/3", 0.5], ["Au", "1a", 0, 0, 0], ["Zn", "3g", 0.725, 0, 0.5]], "relaxed_in": "r²SCAN", "starting_structure": "a calculated one from the Open Quantum Materials Database"}, "ground_state": {"method": "r²SCAN", "program": "dft", "energy_above_hull_meV_per_atom": 12, "magnetic_order": "none"}, "notes_on_the_results": {"notes": ["The parameters are for atoms at rest. Velocities are for the γ ray of 73 keV. The splitting has the sign of eQVzz, for the ground level's tabulated quadrupole moment Q of +751 mb (Stone, IAEA, INDC(NDS)-0833, 2021).", "By Löwdin's projections in the DFT code, Ir's d orbitals hold 8.12 electrons, and dxy + dx²−y² − (dxz + dyz)/2 − dz² is +0.06, with z along the axis of Vzz. These counts move charge from anions to cations, so they compare only between sites with like neighbours, and to about 0.03 electron. A positive imbalance makes Vzz more positive, but uneven p orbitals, which aren't counted, often outweigh it.", "The isomer shift is against Ir metal, from the density at the nucleus by a straight line that is fitted to the measured shifts of 7 sites. So few sites make the known error itself unsure, and five of them are complex ions, which we calculated in salts of our own choice."]}, "run_times": {"this_property": ["r²SCAN single point with electric field gradients (9 atoms, 2,904 k-points): 59 s on 4 vCPUs (Intel Xeon).", "r²SCAN single point with electric field gradients on a coarser k-mesh as a check (9 atoms, 1,539 k-points): 98 s on 4 vCPUs (Intel Xeon).", "r²SCAN single point (9 atoms, 735 k-points): 34 s on 4 vCPUs (AMD EPYC).", "Together these used 13 vCPU-minutes."]}}